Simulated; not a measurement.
{"formula": "Cd2B2O5", "space_group": "P-1", "property": "point defect", "of": {"defect": "In on Cd's site", "site": ["Cd", "2i", 0.2495, 0.7764, 0.6255]}, "method": {"name": "r²SCAN supercell at one k-point, searched from several starting structures in PBEsol, corrected for its size, and set against HSE06's band edges", "program": "VASP 6.6.1, with our DFT code for the band edges and the permittivity, and pydefect 0.10.1 for the correction"}, "notes": ["Charges from +1 to −1 were calculated, in a supercell of 90 atoms whose images lie 9.5 Å apart. There, at one mean-value k-point, away from Γ, VASP relaxed twelve defect structures with PBEsol, and then, with r²SCAN, the best at each charge that the defect held. A relaxation stops, often at its first step in the second functional, once it is predicted to gain under 4 meV more in the first or 8 meV in the second, and that gain is counted. One that runs out of steps may have up to 50 meV left. The size correction (after Kumagai and Oba) uses a static permittivity of 7.3 to 11.0 by axis. Of two sites it is on the one that is lowest at a charge of +1, by 0.02 eV in PBEsol. Its other charges were started only there, and on another site its levels may differ.", "The remaining notes are on the crystal's structure and ground state.", "The gap in r²SCAN is typically 20 to 30% too narrow, by our tests."], "caution": "Some of these results are doubtful; see the notes after them.", "structure": {"cell": {"a": 3.45, "b": 6.372, "c": 9.965, "alpha": 105.72, "beta": 90.78, "gamma": 91.82}, "sites": [["Cd", "2i", 0.2257, 0.3473, 0.0924], ["Cd", "2i", 0.2495, 0.7764, 0.6255], ["B", "2i", 0.3227, 0.8745, 0.1813], ["B", "2i", 0.3284, 0.3274, 0.656], ["O", "2i", 0.2007, 0.0802, 0.1981], ["O", "2i", 0.2569, 0.2922, 0.5177], ["O", "2i", 0.2713, 0.705, 0.0645], ["O", "2i", 0.2737, 0.524, 0.7495], ["O", "2i", 0.4767, 0.1527, 0.6999]], "relaxed_in": "r²SCAN", "starting_structure": "a measured one from the Crystallography Open Database"}, "values": {"host_band_gap_eV": 4.36, "stable_charges": null, "transition_levels": [{"charges": "+1/0", "above_valence_band_eV": null, "below_conduction_band_eV": null}, {"charges": "0/-1", "above_valence_band_eV": null, "below_conduction_band_eV": null}], "formation_energy_with_fermi_level_at_valence_band_top_eV": {"+1": -2.62, "0": null, "-1": 5.66}, "formation_energy_with_fermi_level_in_mid_gap_eV": -0.44, "growth_for_these_energies": {"favours_the_defect": "most", "chemical_potentials_from_elements_at_0_K_eV": {"In": -0.84, "Cd": 0.0}, "in_equilibrium_with": ["elemental Cd", "solid CdB₄O₇ from the Materials Project", "solid InBO₃ from the Materials Project"]}, "unpaired_electrons": {"+1": 0, "0": 1, "-1": 0}}, "ground_state": {"method": "r²SCAN", "program": "our DFT code", "energy_above_hull_meV_per_atom": 0, "magnetic_order": "none"}, "notes_on_the_results": {"notes": ["Aligned by the mean electrostatic potential, HSE06's valence-band top lies 0.82 eV below r²SCAN's, and its conduction-band bottom 0.38 eV above r²SCAN's, whose gap is 3.16 eV with the supercell's settings. Unless it is said below, a deep level stays put while those edges move, so its depth changes by that edge's shift.", "The charges' crossing (+1/−1) lies 4.14 eV above the valence-band top.", "At a charge of +1, it has 6 O at 2.11 to 2.33 Å, where Cd had 6 O at 2.20 to 2.54 Å. At a charge of −1, it has 5 O at 2.42 to 2.92 Å, where Cd had 6 O at 2.20 to 2.54 Å (of which 1 O is now 3.03 Å away), and lies 0.3 Å off the site. At a charge of 0 the defect has the localised electron. 48% of its orbital is on one In, with 28% in all on four O nearby. The In's 6 bonds to O, of 2.11 to 2.33 Å, lengthen by between 0.12 and 0.27 Å.", "The following capture's numbers are only for information, and aren't settled, since the energy of one of its two charges isn't. At a charge of 0 the defect can capture a hole from the valence-band top, which frees 3.98 eV. The atoms then move, by 3.3 amu^½ Å in mass-weighted distance, and give 1.47 eV to phonons, so the emission peaks at 2.51 eV. Of that relaxation, 0.37 eV is the correction for the cell's size, mostly for the ions' polarisation beyond it. The motion and its forces are only those within the cell. By the forces that set off that motion, the phonons' mean energy is 62 meV, and so the Huang–Rhys factor is 24. That makes the band 0.71 eV wide at half its height in the cold, and 0.78 eV at 300 K. The two states' parabolas cross 1.1 eV up, which is the classical barrier to capture without light. Any error in HSE06's gap passes into these energies.", "At a charge of 0 the electron is loosely trapped. In our tests such ones came out up to 1.1 eV deeper than in HSE06, so that charge's energy and levels aren't settled.", "These numbers aren't settled, and are only for information. The charges that came out stable are +1, 0 and −1. With the Fermi level at the valence-band top, the formation energy came out at 1.36 eV at a charge of 0. A localised carrier's energy is from an orbital of the distorted cell without it, and moves with its band edge from r²SCAN to HSE06. Counted from the valence-band top, the runs put the level (+1/0) at 3.98 eV and the level (0/−1) at 4.30 eV.", "O₂ is taken as no richer than at 1000 K and 1 bar, and all else is at 0 K. With the Fermi level less than 2.62 eV above the valence-band top its energy is below zero, so it would form until it had pushed the Fermi level back.", "Only the nearest neighbours are listed, so longer bonds may be left out. HSE06 often makes so wide a gap too narrow, by a few tenths of an eV or, in the widest, by over 2 eV, so levels may lie further from one edge or both than is given, and one just inside the true gap may be missed. The edges' error also passes into the formation energies of charged states, and of those with a shallow or localised carrier."], "on_the_method": {"known_error": "Twenty donors' levels were 0.15 eV from measured ones on average, but the seven deeper than 0.1 eV were 0.4 off and the worst 1.4; formation energies were 0.5 eV off for Schottky and Frenkel pairs, nearly all in halides, and a like calculation of neutral oxygen vacancies was 0.8 eV off."}}, "run_times": {"this_property": ["Our DFT code, r²SCAN single point (18 atoms, 48 k-points): 14 s on 4 vCPUs (Intel Xeon 6975P-C).", "Our DFT code, HSE06 single point with band energies (18 atoms, 30 k-points, bands at 1 k-point): 91 s on 16 vCPUs (Intel Xeon).", "Our DFT code, r²SCAN single point with band energies (18 atoms, 96 k-points, bands at 4 k-points): 32 s on 4 vCPUs (Intel Xeon 6975P-C).", "Our DFT code, r²SCAN DFPT Γ-point phonons, permittivity and Born charges with their ground state (18 atoms, 48 k-points, further k-points of its own for the field's response): 6 s on one H100 GPU.", "pydefect, finite-size charge corrections, 16 runs: 2 to 5 s each on 4 vCPUs (AMD EPYC), summing to 50 s.", "Its runs, timed or not, include those on the perfect crystal, and any on an element, but not those behind its hull of competing phases."]}}